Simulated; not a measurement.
{"formula": "NbS3", "space_group": "P2_1/c", "property": "point defect", "of": {"defect": "P on S's site", "site": ["S", "4e", 0.1328, 0.0729, 0.9184]}, "method": {"name": "HSE06 supercell at one k-point, with the atoms held where r²SCAN+rVV10 left them after a search in PBEsol, and corrected for its size", "program": "VASP 6.6.1, with our DFT code for the band gap and the permittivities, our DFT code for the search for higher spins, and pydefect 0.10.1 for the correction"}, "notes": ["Only the nearest neighbours are listed, so longer bonds may be left out."], "caution": "Some of these results are doubtful; see the notes after them.", "structure": {"cell": {"a": 6.755, "b": 4.995, "c": 18.222, "beta": 90.07}, "sites": [["Nb", "4e", 0.0973, 0.1346, 0.1723], ["Nb", "4e", 0.3508, 0.6351, 0.3231], ["S", "4e", 0.1144, 0.6348, 0.2184], ["S", "4e", 0.1328, 0.0729, 0.9184], ["S", "4e", 0.1324, 0.6701, 0.9219], ["S", "4e", 0.3661, 0.135, 0.272], ["S", "4e", 0.3763, 0.1646, 0.5928], ["S", "4e", 0.3772, 0.5673, 0.5937]], "relaxed_in": "r²SCAN+rVV10", "starting_structure": "a calculated one from the Open Quantum Materials Database"}, "values": {"host_band_gap_eV": 1.1, "stable_charges": [1, 0, -1], "transition_levels": [{"charges": "+1/0", "above_valence_band_eV": null, "below_conduction_band_eV": null}, {"charges": "0/-1", "above_valence_band_eV": 0.88, "below_conduction_band_eV": 0.21}]}, "ground_state": {"method": "r²SCAN+rVV10", "program": "our DFT code", "energy_above_hull_meV_per_atom": 21, "magnetic_order": "none"}, "notes_on_the_results": {"notes": ["Charges from +1 to −1 were calculated, in a supercell of 128 atoms whose images lie 12.1 Å apart. There, at one mean-value k-point, away from Γ, VASP relaxed ten defect structures with PBEsol, and then, with r²SCAN+rVV10, the best at each charge that the defect held. A relaxation stops, often at its first step in the second functional, once it is predicted to gain under 4 meV more in the first or 8 meV in the second, and that gain is counted. One that runs out of steps may have up to 50 meV left. The size correction (after Kumagai and Oba) uses a static permittivity of 6.5 to 13.2 by axis. Of three sites it is on the one that is lowest at a charge of −1, by 0.13 and 0.71 eV in PBEsol. Its other charges were started only there, and on another site its levels may differ. Of the six sites that S has, only three were calculated.", "VASP then ran HSE06 on three of the defect's structures and on the perfect cell, with the atoms held. Those are the states that were stable in r²SCAN or might become so, and the hybrid hasn't tested any other charge. The valence-band top is the perfect cell's highest level, moved by r²SCAN's step from its k-point to the true top, and the gap of 1.1 eV is HSE06's by our DFT code.", "As the Fermi level rises through the gap, the defect's charge goes from +1 to 0, then −1. (0/−1) lies 0.88 eV above the valence-band top and 0.21 eV below the conduction-band bottom.", "At a charge of −1, it has 1 S at 2.06 Å and 2 Nb at 2.49 Å, where S had 1 S at 2.01 Å and 2 Nb at 2.50 Å. At a charge of 0, with one unpaired electron and 78% of the atoms' spin on two Nb, it has 1 S at 2.07 Å and 2 Nb at 2.50 Å, where S had 1 S at 2.01 Å and 2 Nb at 2.50 Å. At a charge of +1, it has 1 S at 2.07 Å and 2 Nb at 2.52 Å, where S had 1 S at 2.01 Å and 2 Nb at 2.50 Å.", "Where a closed shell's last filled and first empty orbitals lay close in energy and were at least partly localised, our DFT code relaxed it in r²SCAN+rVV10 both without spin and as a triplet. For the charge of −1, where they lay 0.25 eV apart, the triplet puts an electron into the conduction band, and so isn't counted as a state of the defect; its total energy is 0.16 eV higher than the closed shell's. Our DFT code then ran HSE06 on both spins, each held at its own structure in r²SCAN+rVV10. In HSE06 the triplet at −1 puts a carrier into a band. At the closed shell's structure instead, the triplet puts a carrier into a band. No state with opposed spins and no net moment was sought.", "With two or more holes, this defect may have a lower structure than the search found, since the atoms around it can then bond or move in more ways than were tried. So the values that this is likeliest to change aren't given, and the others are for the structures that were found.", "The remaining notes are on the crystal's structure and ground state.", "The crystal lies 21 meV per atom above another structure of this formula, one from the Materials Project in space group P2_1/m.", "In r²SCAN+rVV10, a gap as narrow as this crystal's is often half the real one, or less."], "on_the_method": {"known_error": "Only two deep acceptors' levels were checked, which were 0.06 and 0.13 eV deeper than measured."}}, "run_times": {"this_property": ["Our DFT code, r²SCAN single point (32 atoms, 16 k-points): 17 s on 4 vCPUs (AMD EPYC).", "Our DFT code, r²SCAN single point (32 atoms, 60 k-points): 17 s on 16 vCPUs (AMD EPYC).", "Our DFT code, r²SCAN single point with band energies, 3 runs (32 atoms, 40 k-points): from 16 s (bands at 9 k-points) to 35 s (bands at 97 k-points) on 16 vCPUs (AMD EPYC), summing to 74 s.", "Our DFT code, HSE06 single point with band energies (32 atoms, 24 k-points, bands at 2 k-points): 5.5 min on 32 vCPUs (AMD EPYC).", "Our DFT code, r²SCAN single point with band energies (32 atoms, 36 k-points, bands at 4 k-points): 10 s on 16 vCPUs (AMD EPYC).", "Our DFT code, r²SCAN DFPT Γ-point phonons, permittivity and Born charges with their ground state (32 atoms, 60 k-points, further k-points of its own for the field's response): 9.7 min on 16 vCPUs (AMD EPYC).", "pydefect, finite-size charge corrections, 15 runs: 2 to 5 s each on 4 vCPUs, summing to 46 s.", "Our DFT code, r²SCAN+rVV10 relaxation of a supercell's atoms, to compare its spins, 2 runs (128 atoms, 1 k-point): 2.7 min (3 steps) and 5.0 min (spin-polarised, 4 steps) on 4 vCPUs (Intel Xeon).", "Our DFT code, HSE06 single point of a supercell, to compare its spins, 3 runs (128 atoms, 1 k-point): from 3.8 min to 20 min (spin-polarised) on 4 vCPUs (Intel Xeon), summing to 38 min.", "Its runs, timed or not, include those on the perfect crystal, and the semilocal search for the defect's structures."]}}